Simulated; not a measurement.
{"formula": "CaBi2Ta2O9", "space_group": "Cmc2_1", "property": "lattice thermal conductivity", "of": {"temperature_K": 300}, "method": {"name": "the phonons' Boltzmann equation with three-phonon, four-phonon and isotope scattering, and wave-like tunnelling between branches, on forces from r²SCAN", "program": "The DFT code, phono3py 4.13 and FourPhonon 1.3, with our own scripts for the force constants", "known_error": "In our test of r²SCAN near 300 K on 7 crystals with such strongly damped phonons, it was typically a factor of 1.4 from the measured value, and mostly too low."}, "notes": ["The conductivity is a mean over directions, for the perfect lattice as it is at 0 K, whether or not that survives to this temperature.", "The force constants were fitted to the forces in 70 randomly displaced supercells, with Born charges found by perturbation theory with r²SCAN.", "The strongest bonds set the cubic forces' share, which says little of a loosely held atom.", "The carriers' medians are weighted by the heat that each mode carries, and that of the free path needn't be the product of the other two. These medians follow whichever modes still carry the heat, so more scattering can raise them.", "The carriers' speed along a direction is only its part that way, and the figures that name no direction are of the mean.", "Branches are counted from the lowest at each wavevector.", "The phonons' mesh has 150 wavevectors, and a listed mode's share of the heat is that of all its equivalent wavevectors together. The modes nearest Γ also stand for the longer waves that the mesh misses, so their shares, and those of the lowest frequencies, depend on the mesh. The four-phonon rates are sampled at random, so the lifetime and share of a mode that is scattered mostly that way can be far off.", "Tunnelling between branches is in the conductivity, and is left out of the shares of the heat and of the medians.", "The grains' walls are taken to scatter every phonon. The values by axis within one grain have the bulk crystal's tunnelling.", "Wavevectors q are in the reciprocal axes of the conventional cell.", "The vibrations are calculated without spin–orbit coupling, which can shift them with such heavy atoms.", "The remaining notes are on the crystal's structure and ground state.", "With spin–orbit coupling a gap in r²SCAN is usually too narrow, so it needn't be nearer the real one than the gap without."], "caution": "Some of these results are doubtful; see the notes after them.", "structure": {"cell": {"a": 25.101, "b": 5.435, "c": 5.491}, "sites": [["Ca", "4a", 0, 0.2447, 0], ["Bi", "8b", 0.1989, 0.2213, 0.0418], ["Ta", "8b", 0.0815, 0.2525, 0.4659], ["O", "4a", 0, 0.3274, 0.4297], ["O", "8b", 0.0615, 0.0371, 0.7342], ["O", "8b", 0.0858, 0.4483, 0.1515], ["O", "8b", 0.1543, 0.1722, 0.4522], ["O", "8b", 0.251, 0.484, 0.2635]], "relaxed_in": "r²SCAN", "starting_structure": "a measured one from the Crystallography Open Database"}, "values": {"conductivity_W_per_m_K": 1.5, "conductivity_by_axis_W_per_m_K": {"a": 0.87, "b": 1.8, "c": 1.9}, "isotopically_pure_conductivity_W_per_m_K": 1.5, "conductivity_in_100_nm_grains_W_per_m_K": 1.5, "conductivity_by_axis_within_one_100_nm_grain_W_per_m_K": {"a": 0.83, "b": 1.8, "c": 1.8}, "frequency_below_which_heat_is_carried_in_100_nm_grains_cm-1": {"50%": 111, "90%": 440}, "percent_of_heat_by_the_lowest_three_branches_in_100_nm_grains": 23, "lattice_thermal_diffusivity_mm2_per_s": 0.62, "isochoric_heat_capacity_MJ_per_m3_K": 2.47, "heat_carriers": {"median_free_path_nm": 1.8, "median_speed_km_per_s": 1.8, "median_lifetime_ps": 1.4, "percent_of_heat_capacity_that_carries_half_the_heat": 6.3}, "heat_carriers_along_the_best_direction": {"median_speed_km_per_s": 1.6, "median_lifetime_ps": 1.3, "percent_of_heat_capacity_that_carries_half_the_heat": 4.0}, "heat_carriers_along_the_worst_direction": {"median_speed_km_per_s": 1.9, "median_lifetime_ps": 7.6, "percent_of_heat_capacity_that_carries_half_the_heat": 0.1}, "frequency_below_which_heat_is_carried_cm-1": {"50%": 108, "90%": 436}, "percent_of_heat_by_frequency_cm-1": {"0 to 100": 47, "100 to 200": 19, "200 to 300": 11, "300 to 400": 10, "400 to 500": 6, "500 to 600": 3, "over 600": 4}, "percent_of_heat_by_branch": {"1": 8, "2": 13, "3": 6, "4": 2, "5": 2, "6": 2, "7 to 84": 68}, "modes_that_carry_the_most_heat": [{"branch": 2, "at": "q = (1/3, 0, 0)", "equivalent_wavevectors": 2, "frequency_cm-1": 13, "speed_km_per_s": 2.8, "lifetime_ps": 44, "percent_of_heat": 3.0}, {"branch": 3, "at": "q = (1/3, 0, 0)", "equivalent_wavevectors": 2, "frequency_cm-1": 17, "speed_km_per_s": 3.5, "lifetime_ps": 22, "percent_of_heat": 2.5}, {"branch": 2, "at": "q = (0, 1/5, 0)", "equivalent_wavevectors": 2, "frequency_cm-1": 33, "speed_km_per_s": 2.0, "lifetime_ps": 11, "percent_of_heat": 1.7}, {"branch": 2, "at": "q = (1/3, 0, 1/5)", "equivalent_wavevectors": 4, "frequency_cm-1": 35, "speed_km_per_s": 2.0, "lifetime_ps": 5.8, "percent_of_heat": 1.6}, {"branch": 1, "at": "q = (1/3, 0, 1/5)", "equivalent_wavevectors": 4, "frequency_cm-1": 31, "speed_km_per_s": 1.9, "lifetime_ps": 4.9, "percent_of_heat": 1.3}, {"branch": 1, "at": "q = (2/3, 0, 1/5)", "equivalent_wavevectors": 4, "frequency_cm-1": 36, "speed_km_per_s": 2.0, "lifetime_ps": 6.2, "percent_of_heat": 1.3}, {"branch": 2, "at": "q = (1/3, 1/5, 0)", "equivalent_wavevectors": 4, "frequency_cm-1": 34, "speed_km_per_s": 1.8, "lifetime_ps": 5.8, "percent_of_heat": 1.2}, {"branch": 2, "at": "q = (0, 0, 1/5)", "equivalent_wavevectors": 2, "frequency_cm-1": 33, "speed_km_per_s": 2.2, "lifetime_ps": 6.1, "percent_of_heat": 1.1}], "heat_capacity_weighted_anharmonic_linewidth_percent_of_frequency": 4.5, "cubic_forces_at_classical_thermal_displacements_percent_of_harmonic": 15, "four_phonon_percent_of_heat_carrying_phonons_scattering": 16, "tunnelling_percent_of_conductivity": 41}, "ground_state": {"method": "r²SCAN", "program": "dft", "energy_above_hull_meV_per_atom": 0, "magnetic_order": "none"}, "notes_on_the_results": {"notes": ["The conductivity would be 16% higher without four-phonon scattering, and unchanged in the relaxation-time approximation.", "Tunnelling isn't calculated again for the mean values without four-phonon scattering, with one isotope of each element and in grains, but is held at 0.62 W/(m K).", "By the fitted force constants, the lowest optical mode at Γ is 42 cm⁻¹, moving the atoms mostly along c, with 54% of its kinetic energy on Bi, 32% on Ta and 10% on O; and the lowest mode of the waves that double the cell, at the zone-boundary point q = (1, 0, 0), is 25 cm⁻¹, moving the atoms mostly along c, with 87% of its kinetic energy on Bi. Under 40 cm⁻¹ the fit can be off by tens of cm⁻¹, and can hide a weak instability.", "At 300 K its phonons are strongly damped. Heat then also shifts their frequencies, which is left out, and can change the value by a third or more.", "A separate calculation of its harmonic spectrum, by frozen waves, found no imaginary mode at its own wavevectors.", "The remaining notes are on the crystal's structure and ground state.", "Learned potentials relaxed some other structures of this formula and put them higher, and DFT didn't calculate them, so one may still be lower.", "Without spin–orbit coupling, a wide gap in r²SCAN of an oxide of Bi is typically within about 10% of the measured edge of absorption."]}, "run_times": {"this_property": ["Drawing of randomly displaced supercells: 2 s on 4 vCPUs (Intel Xeon).", "r²SCAN single point, 59 runs: from 14 s (84 atoms, 2 k-points) to 7.1 min (140 atoms, 2×2×2 k-mesh) on 4 vCPUs, summing to 73 min.", "r²SCAN single point, 13 runs: from 9 s (112 atoms, 2 k-points) to 36 s (140 atoms, 3 k-points) on 16 vCPUs, summing to 3.9 min.", "r²SCAN single point, 2 runs (112 atoms, 6 k-points): 3 to 4 s each on one H100 GPU.", "r²SCAN DFPT permittivity and Born charges with their ground state (28 atoms, 36 k-points, further k-points of its own for the field's response): 3.2 min on 4 vCPUs (Intel Xeon Platinum 8488C).", "phono3py and FourPhonon, phonon Boltzmann transport with three-phonon scattering and randomly sampled four-phonon processes, after a fit of force constants to given forces (28 atoms, 150 three-phonon q-points): 7.6 min on 16 vCPUs (Intel Xeon).", "Together these used 8.1 vCPU-hours and 7 s of an H100."]}}